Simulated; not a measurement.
{"formula": "Y2TiMoO8", "space_group": "I-4", "property": "electronic permittivity and Born charges", "method": {"name": "HSE06 perturbation theory, with the ions held, on the structure from r²SCAN", "program": "dft", "known_error": "In our tests of HSE06 on 19 crystals without moments, the electronic permittivity was typically 2% from the measured one, and at worst 35% too low."}, "notes": ["The indices and the reflectance, at normal incidence, hold well below the gap and above the vibrations, and the polarisability is by Clausius and Mossotti's relation. A single permittivity is a mean over directions, and the single index and the reflectance follow from the mean electronic permittivity. The principal indices are listed lowest first, and the birefringence is their spread.", "Tensors have x along a and y in the plane of a and b, and a Born tensor is that of the atom at its site's listed position, with a row for each direction of the field. An element's sites are numbered in the structure's order.", "The structure's stability wasn't tested in HSE06.", "The remaining notes are on the crystal's structure and ground state.", "The gap in r²SCAN is typically 20 to 30% too narrow, by our tests."], "caution": "The crystal's structure or ground state is in some doubt; see the notes after the results.", "structure": {"cell": {"a": 5.138, "c": 11.02}, "sites": [["Y", "2a", 0, 0, 0], ["Y", "2c", 0, 0.5, 0.25], ["Ti", "2b", 0, 0, 0.5], ["Mo", "2d", 0, 0.5, 0.75], ["O", "8g", 0.1613, 0.2517, 0.834], ["O", "8g", 0.1695, 0.7467, 0.4114]], "relaxed_in": "r²SCAN", "starting_structure": "a guess, made by putting other elements into another crystal's structure, and relaxing or resizing it with learned potentials"}, "values": {"electronic_permittivity": 4.33, "refractive_index": 2.08, "principal_refractive_indices": [2.038, 2.101, 2.101], "birefringence": 0.063, "reflectance_below_the_gap": 0.123, "electronic_polarisability_Å3_per_formula_unit": 18.3, "electronic_permittivity_tensor": [[4.42, 0, 0], [0, 4.42, 0], [0, 0, 4.15]], "born_charges_e": [{"site": "Y1", "mean": 4.33, "tensor": [[4.42, -0.36, 0], [0.36, 4.42, 0], [0, 0, 4.16]]}, {"site": "Y2", "mean": 4.28, "tensor": [[4.46, -0.08, 0], [0.08, 4.46, 0], [0, 0, 3.92]]}, {"site": "Ti", "mean": 4.4, "tensor": [[4.44, 0.2, 0], [-0.2, 4.44, 0], [0, 0, 4.32]]}, {"site": "Mo", "mean": 5.59, "tensor": [[5.85, 0.32, 0], [-0.32, 5.85, 0], [0, 0, 5.09]]}, {"site": "O1", "mean": -2.2, "tensor": [[-1.93, 0.99, -0.48], [1.01, -2.7, 0.9], [-0.35, 0.91, -1.95]]}, {"site": "O2", "mean": -2.45, "tensor": [[-2.28, 0.74, 0.46], [0.76, -2.67, -0.61], [0.32, -0.76, -2.42]]}]}, "ground_state": {"method": "r²SCAN", "program": "dft", "energy_above_hull_meV_per_atom": 0, "magnetic_order": "none"}, "notes_on_the_results": {"notes": ["The remaining notes are on the crystal's structure and ground state.", "In a separate calculation of its elastic constants at 0 K, a strain lowered the structure's energy, so it came out mechanically unstable. These values are for it undistorted."]}, "run_times": {"this_property": ["HSE06 single point (12 atoms, 32 k-points): 10 s on 16 vCPUs (AMD EPYC).", "HSE06 DFPT permittivity and Born charges with their ground state (12 atoms, 32 k-points, further k-points of its own for the field's response): 34 s on 16 vCPUs (AMD EPYC).", "Together these used 12 vCPU-minutes."]}}